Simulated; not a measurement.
{"formula": "Sc4Pt3Al16", "space_group": "P4/mmm", "property": "plasma frequency and Fermi velocity", "method": {"name": "r²SCAN", "program": "The DFT code and BoltzTraP2 26.3.1", "known_error": "In our tests on 28 metals, its plasma frequencies missed the measured ones by 13% in the median and were mostly too high, most of all in the magnets Fe and FeSn, at 1.7 and 2.6 times the measured."}, "notes": ["BoltzTraP2 interpolated the bands from 354 irreducible k-points. The sums over the Fermi surface are at 300 K, without spin–orbit coupling. The plasma frequency is Drude's, unscreened. All electrons are taken to have one mean free path λ, which isn't calculated. Correlations that make electrons heavier are left out."], "structure": {"cell": {"a": 6.032, "c": 10.938}, "sites": [["Sc", "4i", 0, 0.5, 0.1884], ["Pt", "1a", 0, 0, 0], ["Pt", "2e", 0, 0.5, 0.5], ["Al", "2g", 0, 0, 0.2238], ["Al", "2h", 0.5, 0.5, 0.1956], ["Al", "4j", 0.2858, 0.2858, 0], ["Al", "8r", 0.2545, 0.2545, 0.3727]], "relaxed_in": "r²SCAN", "starting_structure": "a calculated one from the Alexandria database"}, "values": {"plasma_frequency_eV": 3.15, "rms_fermi_velocity_1e5_m_per_s": 5.72, "resistivity_times_mean_free_path_1e-16_ohm_m2": 30.1, "lowest_plasma_frequency_eV": 2.18, "highest_plasma_frequency_eV": 3.53, "resistivity_times_mean_free_path_along_best_axis_1e-16_ohm_m2": 24.3, "resistivity_times_mean_free_path_along_worst_axis_1e-16_ohm_m2": 58.2}, "ground_state": {"method": "r²SCAN", "program": "dft", "energy_above_hull_meV_per_atom": 68, "magnetic_order": "none"}, "notes_on_the_results": {"notes": ["The plasma frequency is 3.53 eV in the ab plane and 2.18 along c, with a root mean square of 3.15. On their own k-mesh, these sums have 0.20 states per eV and atom at the Fermi level.", "The resistivity times λ is 24.3 × 10⁻¹⁶ Ω m² in the ab plane and 58.2 along c, with a harmonic mean of 30.1."]}, "run_times": {"this_property": ["r²SCAN single point with band energies, 7 runs (23 atoms, 128 k-points): from 13 s (bands at 30 k-points) to 42 s (bands at 320 k-points) on 16 vCPUs (AMD EPYC), summing to 3.0 min.", "BoltzTraP2, band interpolation and Boltzmann transport, 4 runs (23 atoms, 6 bands): from 4 s (30 irreducible k-points) to 4 s (354 irreducible k-points) on 4 vCPUs (AMD EPYC), summing to 16 s.", "Together these used 48 vCPU-minutes."]}}